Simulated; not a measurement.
{"formula": "NaCuTiS3", "space_group": "Pnma", "property": "point defect", "of": {"defect": "Nb on Ti's site"}, "method": {"name": "HSE06 supercell at one k-point, with the atoms held where r²SCAN left them after a search in PBEsol, and corrected for its size", "program": "VASP 6.6.1, with our DFT code for the band gap and the permittivities, and pydefect 0.10.1 for the correction"}, "notes": ["Only the nearest neighbours are listed, so longer bonds may be left out.", "The remaining notes are on the crystal's structure and ground state.", "r²SCAN puts Cu's and Ag's filled d levels too high, so such a compound's gap is typically 0.6 to 1.1 eV too narrow, and can close."], "caution": "Some of these results are doubtful; see the notes after them.", "structure": {"cell": {"a": 12.886, "b": 3.572, "c": 9.587}, "sites": [["Na", "4c", 0.234, 0.25, 0.0421], ["Cu", "4c", 0.4885, 0.25, 0.5947], ["Ti", "4c", 0.0116, 0.25, 0.3258], ["S", "4c", 0.0948, 0.25, 0.5653], ["S", "4c", 0.3665, 0.25, 0.761], ["S", "4c", 0.401, 0.25, 0.3728]], "relaxed_in": "r²SCAN", "starting_structure": "a calculated one from the Materials Project"}, "values": {"host_band_gap_eV": 0.96}, "ground_state": {"method": "r²SCAN", "program": "our DFT code", "energy_above_hull_meV_per_atom": 0, "magnetic_order": "none"}, "notes_on_the_results": {"notes": ["Charges from +1 to −1 were calculated, in a supercell of 72 atoms whose images lie 9.6 Å apart. There, at one mean-value k-point, away from Γ, VASP relaxed ten defect structures with PBEsol, and then, with r²SCAN, the best at each charge that the defect held. A relaxation stops, often at its first step in the second functional, once it is predicted to gain under 4 meV more in the first or 8 meV in the second, and that gain is counted. One that runs out of steps may have up to 50 meV left. The size correction (after Kumagai and Oba) uses a static permittivity of 10 to 74 by axis, from our DFT code's perturbation theory with r²SCAN. That functional gives this crystal a direct gap of only 0.29 eV, so the permittivity is a rough one, from a coarse k-mesh that avoids the points of high symmetry.", "VASP then ran HSE06 on three of the defect's structures and on the perfect cell, with the atoms held. Those are the states that were stable in r²SCAN or might become so, with any other spin that lay lowest in PBEsol but that neither of the two could hold, and the hybrid hasn't tested any other charge. The valence-band top is the perfect cell's highest level, moved by r²SCAN's step from its k-point to the true top, and the gap of 1.0 eV is HSE06's by our DFT code.", "As the Fermi level rises through the gap, the defect's charge goes from +1 to 0. (+1/0) lies 0.55 eV above the valence-band top and 0.41 eV below the conduction-band bottom. No negative state was found to be stable in the gap (though the crossing (0/−1) lies only 0.33 eV inside the conduction band).", "Counting from the valence-band top, the study from r²SCAN's energies, in the same gap, has (+1/0) at 0.54 eV.", "At a charge of +1, it has 6 S at 2.42 to 2.56 Å and 2 Cu at 2.82 Å, where Ti had 6 S at 2.38 to 2.53 Å and 2 Cu at 2.85 Å. At a charge of 0, with one unpaired electron and 57% of the atoms' spin on one Nb, it has 6 S at 2.43 to 2.55 Å and 2 Cu at 2.83 Å, where Ti had 6 S at 2.38 to 2.53 Å and 2 Cu at 2.85 Å.", "Where Nb has a partly filled d or f shell, its levels are less sure, since its structures and spins come from semilocal functionals, and a hybrid too can misplace such a shell. Not every starting structure settled in the search for a distortion that traps an electron at a charge of +1, so a lower state at a charge of 0 may have been missed. At a charge of −1 the extra electrons spread widely from each of the search's usual starting structures that settled in PBEsol, whose conduction band lies too low. So four distorted starting structures were relaxed again at a k-point where that band lies 0.28 eV higher. None gave a settled structure with those electrons localised in the gap. A DX centre isn't ruled out."], "on_the_method": {"known_error": "Twenty donors' levels were 0.13 eV from measured ones on average, but the eight deeper than 0.1 eV were 0.3 off and the worst 1.2."}}, "run_times": {"this_property": ["Our DFT code, r²SCAN single point (24 atoms, 20 k-points): 12 s on 4 vCPUs (AMD EPYC).", "Our DFT code, HSE06 single point with band energies, 2 runs (24 atoms, 48 k-points): 2.6 min (bands at 1 k-point) and 3.3 min (bands at 5 k-points) on 32 vCPUs (AMD EPYC).", "Our DFT code, HSE06 single point (24 atoms, 48 k-points): 2.5 min on 32 vCPUs (AMD EPYC).", "Our DFT code, r²SCAN single point with band energies (24 atoms, 48 k-points, bands at 4 k-points): 13 s on 4 vCPUs (AMD EPYC).", "Our DFT code, r²SCAN DFPT permittivity and Born charges with their ground state (24 atoms, 24 k-points): 6.5 min on 16 vCPUs (AMD EPYC).", "Our DFT code, r²SCAN DFPT Γ-point phonons with their ground state (24 atoms, 24 k-points): 51 min on 16 vCPUs (AMD EPYC).", "pydefect, finite-size charge corrections, 12 runs: 2 to 4 s each on 4 vCPUs (AMD EPYC), summing to 35 s.", "Its runs, timed or not, include those on the perfect crystal, and the semilocal search for the defect's structures."]}}